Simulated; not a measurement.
{"material": "A free film of tetragonal (P4₂/nmc) HfO2 with (101) faces, 5 layers of cations thick, at +3% biaxial strain, bare", "series": ["A free film of tetragonal (P4₂/nmc) HfO2 with (101) faces, 5 layers of cations thick, bare. What changes is the strain.", "A free film of HfO2 with faces that come from the fluorite cube's {111}, 5 layers of cations thick, at +3% biaxial strain, bare. What changes is the phase and its face.", "A free film of a compound in the phase tetragonal (P4₂/nmc) with (101) faces, 5 layers of cations thick, at +3% biaxial strain, bare. What changes is the compound."], "method": "Plane-wave PAW DFT in VASP 6.6.1, with static nuclei and a 600 eV cutoff, on a neutral periodic film of Hf20O40 with 14 Å of vacuum and a dipole correction. It was cut from the crystal's r²SCAN+rVV10 structure (indexed on a cell of 3.565, 3.565 and 5.157 Å at 90.0°, 90.0° and 90.0°), with a face of 7.344 × 7.429 Å at 60.4°. Energies are on a 1×2 k-mesh that is shifted off Γ. Levels are on a 2×2 one with Γ, which can miss a band's edge, and so are HSE06's energies, as differences from r²SCAN+rVV10's. One-shot HSE06 is HSE06's energy and levels on r²SCAN+rVV10's orbitals, without self-consistency. There is no vibrational energy, substrate or electrode. The learned potential PET-MAD, with an electrostatic term of ours, relaxed 254 arrangements of a face on 1 cut between the layers of cations, with the inside held, and then 43 whole films. It also relaxed 4 starts made from the forms that like films take at another thickness or strain, in a smaller cell or in a like compound. With steps from PET-MAD, r²SCAN+rVV10 relaxed 6 structures, and this is the lowest that keeps the phase. The others ended -0.70, -0.84, -0.98, -1.18 and -1.18 eV from it. One that only DFT keeps may have little or no barrier against leaving its phase. No larger cell was searched, and no other phase unless this film or a like one fell into it. It was held to the symmetry that it was cut with. The other functionals' values are single points on that structure and on its crystal's. By our own marks, a film keeps its phase if at most a twentieth of its middle layers' bonds break, as few are new, and as vectors they lie within 0.3 Å of the crystal's on average, and keep 40% of the differences between their lengths. A bond that moves by over 1.2 Å counts as broken.", "known_errors": ["r²SCAN+rVV10's bare surface energies, as means over Wulff shapes, against 17 measured on oxides, nearly all by calorimetry on powders: 28% off on average (our mark is 25%), and 7 are too large in size; the changes between them are 79% off (mark 50%), and 37 of 49 go the right way. This missed our marks. The measurements disagree too: monoclinic ZrO2 has 3.45 J/m² by its heat of solution (Radha et al., 2009), and 1.93 by that of adsorbing water (Drazin and Castro, 2015).", "r²SCAN+rVV10's shifts of the outer atoms, against 18 from diffraction on TiO2, Al2O3, MgO and ZnO: 64% off on average (our mark is 40%), and 12 are too large in size; 16 of 18 have the right sign. This missed our marks.", "The crystals' ionisation energies in HSE06, one-shot or self-consistent, against 9 from photoemission on oxides and GaN: 7% off on average (our mark is 10%), and 3 are too large in size; the changes between them are 71% off (mark 50%), and 24 of 27 go the right way. This missed our marks.", "A search with twice the effort, from another seed, found a lower form, by over 0.02 J/m², in 0 of 40 bare films that keep their phase. The largest gain was 0.00 J/m², or 0% of their mean surface energy.", "The records give the forms so found, but a film with no such start may have missed as much.", "In PBEsol, Quantum ESPRESSO's energies for each area differ from VASP's by 1.1% on average, in 82 of our bare films.", "On average over the 348 of our bare HfO2 films that had both, one-shot HSE06 differs from self-consistent HSE06 by 0.3% in the energy for each area, +0.05 eV (+0.6%) in the ionisation energy and +0.13 eV (+2.5%) in the gap.", "Another code, our DFT code, with its own PAW files, puts the polar, antipolar and tetragonal crystals' r²SCAN+rVV10 energies over the monoclinic's within 2.1 meV per cation of VASP's, and within 3.5%."], "thickness_at_the_crystal's_density_nm": 1.42, "r²SCAN+rVV10_phase": "Of the 64 bonds that its middle has as cut, it has broken 0, and it has made 0 new. As vectors they lie 0.03 Å from the crystal's, and have 98% of the differences between their lengths. The coordination there is 6.4. So it keeps its phase, but only while its symmetry is held. Without its symmetry, the lowest film that was found lies 1.18 eV a cell (59 meV per cation) lower in r²SCAN+rVV10, at the same lattice. Of the 64 bonds that that one's middle has as cut, it has broken 7, and it has made 0 new. As vectors they lie 0.41 Å from the crystal's, and have 106% of the differences between their lengths. The coordination there is 6.4. So it has left its phase, as it was cut. Of the compound's crystals that we calculated, each turned and strained to fit, the nearest to its middle is polar orthorhombic (Pca2₁), with the atoms a root-mean-square 0.15 Å off, and the next is rhombohedral (R3), at 0.24 Å.", "energies": {"about": "The film's energy over that of its crystal under the same strain, for the area of its two faces, so it's their mean.", "surface_energy_J_per_m2": {"r²SCAN+rVV10": 1.781, "r²SCAN": 1.545, "PBEsol": 1.461, "LDA": 1.697, "one-shot HSE06": 1.438, "spread_as_percent_of_the_main_value": 19}, "the_compound's_usual_phase": "monoclinic (P2₁/c)", "the_film's_energy_over_that_phase's_crystal_meV_per_cation": {"r²SCAN+rVV10": 695.9, "r²SCAN": 635.5, "PBEsol": 605.8, "LDA": 683.7, "one-shot HSE06": 614.7}, "its_own_crystal's_part_of_that_meV_per_cation": {"r²SCAN+rVV10": 168.6, "r²SCAN": 178.3, "PBEsol": 173.2, "LDA": 181.3, "one-shot HSE06": 189.0}}, "r²SCAN+rVV10_stress": {"about": "The film's stress beyond its crystal's, as the mean of its two faces. It's positive where a face would shrink, and x is along the cell's first axis.", "surface_stress_N_per_m": {"xx": 6.25, "yy": 4.34, "xy": 0.0}, "the_crystal's_own_GPa": {"xx": 9.03, "yy": 3.84, "xy": 0.0}}, "levels_eV": {"the_top's_vacuum_over_the_bottom's": {"r²SCAN+rVV10": 0.0, "r²SCAN": 0.0, "PBEsol": 0.0, "LDA": 0.0}, "about_the_edges": "Against the vacuum beside each face. The film's own edges are its last filled and first empty levels, wherever in the film they lie. The crystal's edges are those of the bulk, placed by the mean potential at the middle layers' cations, so they leave out surface states and confinement.", "the_film's_own_edges": {"r²SCAN+rVV10": {"top": {"ionisation_energy": 6.92, "electron_affinity": 2.27}, "bottom": {"ionisation_energy": 6.92, "electron_affinity": 2.27}, "gap": 4.65}, "one-shot HSE06": {"top": {"ionisation_energy": 7.67, "electron_affinity": 1.73}, "bottom": {"ionisation_energy": 7.67, "electron_affinity": 1.73}, "gap": 5.93}}, "the_crystal's_edges": {"r²SCAN+rVV10": {"top": {"ionisation_energy": 7.45, "electron_affinity": 2.3}, "bottom": {"ionisation_energy": 7.45, "electron_affinity": 2.3}, "gap": 5.15}, "one-shot HSE06": {"top": {"ionisation_energy": 8.14, "electron_affinity": 1.79}, "bottom": {"ionisation_energy": 8.14, "electron_affinity": 1.79}, "gap": 6.36}}}, "r²SCAN+rVV10_structure": {"about": "Coordinations are Hoppe's effective ones, with their weighted bond lengths. An anion's charge is Bader's, with its hydrogens'. A face's anions are those down to 1.2 Å under its outer layer of cations.", "space_group_within_0.05_A": "P2_1/m", "its_cut_leaves_two_like_faces": true, "the_crystal": {"coordination": 6.3, "bond_A": 2.136, "bader_charge_e": 2.67, "anions": ["8 O on 4 cations at 2.23 Å, -1.34 e"]}, "layers_of_cations_from_the_top": {"coordination": [5.4, 6.4, 6.4, 6.4, 5.4], "bond_A": [2.133, 2.136, 2.14, 2.136, 2.133], "bader_charge_e": [2.65, 2.67, 2.67, 2.67, 2.65]}, "spacings_between_them_A": [2.804, 2.837, 2.837, 2.804], "their_changes_from_the_crystal's_percent": [-1.2, -0.1, -0.1, -1.2], "each_face's_anions_and_any_foreign_ones_inside": {"top": ["4 O on 3 cations at 2.27 Å, -1.34 e", "4 O on 4 cations at 2.23 Å, -1.32 e"], "bottom": ["4 O on 3 cations at 2.27 Å, -1.34 e", "4 O on 4 cations at 2.23 Å, -1.32 e"]}, "cell_A": [[7.344, 0.0, 0.0], [3.672, 6.458, 0.0], [0.0, 0.0, 27.0]], "fractional_positions": {"O": "0.9425 0.6150 0.7403; 0.4425 0.6150 0.7403; 0.9759 0.0482 0.7321; 0.4759 0.0482 0.7321; 0.1043 0.2915 0.6878; 0.6043 0.2915 0.6878; 0.1416 0.7168 0.6767; 0.6416 0.7168 0.6767; 0.2775 0.9449 0.6369; 0.7775 0.9449 0.6369; 0.3116 0.3768 0.6267; 0.8116 0.3768 0.6267; 0.4414 0.6173 0.5839; 0.9414 0.6173 0.5839; 0.4771 0.0458 0.5739; 0.9771 0.0458 0.5739; 0.6121 0.2758 0.5320; 0.1121 0.2758 0.5320; 0.6489 0.7021 0.5200; 0.1489 0.7021 0.5200; 0.7783 0.9434 0.4800; 0.2783 0.9434 0.4800; 0.8151 0.3697 0.4680; 0.3151 0.3697 0.4680; 0.9502 0.5997 0.4261; 0.4502 0.5997 0.4261; 0.9859 0.0282 0.4161; 0.4859 0.0282 0.4161; 0.1156 0.2687 0.3733; 0.6156 0.2687 0.3733; 0.1497 0.7006 0.3631; 0.6497 0.7006 0.3631; 0.2856 0.9287 0.3233; 0.7856 0.9287 0.3233; 0.3230 0.3540 0.3122; 0.8230 0.3540 0.3122; 0.4514 0.5973 0.2679; 0.9514 0.5973 0.2679; 0.4847 0.0305 0.2597; 0.9847 0.0305 0.2597", "Hf": "0.2969 0.9062 0.7124; 0.7969 0.9062 0.7124; 0.7845 0.4310 0.7055; 0.2845 0.4310 0.7055; 0.6316 0.2367 0.6083; 0.1316 0.2367 0.6083; 0.1236 0.7528 0.6018; 0.6236 0.7528 0.6018; 0.9672 0.5655 0.5024; 0.4672 0.5655 0.5024; 0.4600 0.0800 0.4976; 0.9600 0.0800 0.4976; 0.3036 0.8927 0.3982; 0.8036 0.8927 0.3982; 0.7956 0.4088 0.3917; 0.2956 0.4088 0.3917; 0.6427 0.2145 0.2945; 0.1427 0.2145 0.2945; 0.1304 0.7393 0.2876; 0.6304 0.7393 0.2876"}}, "run_times": ["a crystal's r²SCAN+rVV10 relaxation in VASP, with steps from PET-MAD, 7 runs (12 atoms): 264 to 816 s each on 8 vCPUs (AMD EPYC).", "a search of the faces with the learned potential PET-MAD, 2 runs (60 atoms): 304 to 515 s each on 16 vCPUs (AMD EPYC).", "a film's r²SCAN+rVV10 relaxation in VASP, with steps from PET-MAD, 10 runs (60 atoms): 596 to 2,296 s each on 16 vCPUs (AMD EPYC, Intel Xeon).", "relaxations with the learned potential PET-MAD (60 atoms): 127 s on 8 vCPUs (Intel Xeon).", "a film's single points in VASP, in r²SCAN+rVV10, r²SCAN, PBEsol and the LDA, with Bader's charges by critic2 (60 atoms): 1,304 s on 16 vCPUs (AMD EPYC).", "a film's one-shot HSE06 single point in VASP, after one in r²SCAN+rVV10 (60 atoms): 1,097 s on 16 vCPUs (Intel Xeon).", "a crystal's single points in VASP, in r²SCAN+rVV10, r²SCAN, PBEsol and the LDA, with Bader's charges by critic2, 3 runs (12 atoms): 189 to 288 s each on 8 vCPUs (AMD EPYC).", "a crystal's one-shot HSE06 single point in VASP, after one in r²SCAN+rVV10, 4 runs (12 atoms): 135 to 234 s each on 8 vCPUs (AMD EPYC).", "a crystal's r²SCAN+rVV10 relaxation in VASP, with steps from PET-MAD, 3 runs (12 to 24 atoms): 415 to 482 s each on 16 vCPUs (AMD EPYC).", "a crystal's single points in VASP, in r²SCAN+rVV10, r²SCAN, PBEsol and the LDA, with Bader's charges by critic2 (12 atoms): 176 s on 16 vCPUs (AMD EPYC)."]}